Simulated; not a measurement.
{"formula": "Mg2Al2Te2S3", "space_group": "P-3m1", "property": "Seebeck coefficient against doping and temperature", "of": {"carriers": "holes"}, "method": {"name": "Boltzmann equation at a constant relaxation time, on HSE06's bands with spin–orbit coupling, as our own script fitted them to its levels and r²SCAN's", "program": "The DFT code and BoltzTraP2 26.3.1", "known_error": "In our only tests with gaps over 1 eV in r²SCAN, on three oxides and TiCoSb, whose gaps reach 2.2 eV, it fell short of all 14 measured coefficients, typically by a third. Our checks add no k-points between the lines that a note describes, so a value can occasionally be off by several times what they show, above all where many bands cross near an edge, as in a supercell."}, "notes": ["Each mass is that of one parabolic band with as many holes and the same conductivity or Seebeck coefficient.", "While one sign of carrier conducts, the coefficient depends on how the relaxation time changes with energy, and not on its length. The second set of values has scattering in proportion to the density of states, which in doped crystals missed measurements by more, nearly always falling short, and sometimes had the wrong sign.", "The highest power factor is sought among the dopings of 10¹⁷ to 10²¹ per cm³ that give the coefficient the carriers' own sign, and leave the Fermi level within 0.5 eV of the gap.", "Doping only moves the Fermi level in the static crystal's bands, which is crude at 10²¹ per cm³. Phonon drag and polarons are left out, and whether the crystal can be so doped or so heated isn't calculated.", "The remaining notes are on the crystal's structure and ground state.", "The gap in r²SCAN+rVV10 is typically 20 to 30% too narrow, by our tests.", "With spin–orbit coupling a gap in r²SCAN+rVV10 is usually too narrow, so it needn't be nearer the real one than the gap without."], "caution": "Some of these results are doubtful; see the notes after them.", "structure": {"cell": {"a": 3.939, "c": 16.065}, "sites": [["Mg", "2d", "1/3", "2/3", 0.0915], ["Al", "2d", "1/3", "2/3", 0.6945], ["Te", "2d", "1/3", "2/3", 0.3868], ["S", "1a", 0, 0, 0], ["S", "2d", "1/3", "2/3", 0.8296]], "relaxed_in": "r²SCAN+rVV10", "starting_structure": "a calculated one, made by putting other elements into a structure from the Materials Project or the Crystallography Open Database and relaxing it with the learned potential PET-OMat"}, "values": {"net_doping_per_cm3": [1e+18, 1e+19, 1e+20, 1e+21], "seebeck_coefficient_microvolt_per_K": {"300 K": [407, 213, 74, 18], "600 K": [497, 301, 128, 36], "900 K": [553, 356, 172, 59]}, "seebeck_coefficient_with_scattering_by_density_of_states_microvolt_per_K": {"300 K": [377, 180, 27, -13], "600 K": [445, 248, 73, -20], "900 K": [493, 296, 111, -17]}, "seebeck_coefficient_by_axis_microvolt_per_K": {"a": {"300 K": [408, 213, 74, 16], "600 K": [497, 301, 128, 34], "900 K": [552, 355, 171, 56]}, "c": {"300 K": [null, null, null, 82], "600 K": [null, null, null, 125], "900 K": [null, null, null, null]}}, "conductivity_over_relaxation_time_1e18_per_ohm_m_s": {"300 K": [0.076, 0.74, 5.9, 25], "600 K": [0.063, 0.62, 5.3, 25], "900 K": [0.053, 0.52, 4.6, 24]}, "conductivity_over_relaxation_time_by_axis_1e18_per_ohm_m_s": {"a": {"300 K": [0.11, 1.1, 8.8, 37], "600 K": [0.095, 0.93, 8.0, 36], "900 K": [0.079, 0.78, 6.9, 35]}, "c": {"300 K": [null, null, null, 2.0], "600 K": [null, null, null, 2.0], "900 K": [null, null, null, null]}}, "fermi_level_below_the_valence_band_top_eV": {"300 K": [-0.06, 0.0, 0.12, 0.47], "600 K": [-0.18, -0.06, 0.1, 0.45], "900 K": [-0.33, -0.14, 0.06, 0.43]}, "conductivity_mass_in_electron_masses": {"300 K": [0.37, 0.38, 0.48, 1.1], "600 K": [0.44, 0.45, 0.53, 1.1], "900 K": [0.53, 0.54, 0.61, 1.2]}, "seebeck_mass_in_electron_masses": {"300 K": [0.51, 0.5, 0.55, 0.6], "600 K": [0.51, 0.52, 0.53, 0.61], "900 K": [0.53, 0.53, 0.54, 0.67]}, "highest_power_factor_over_relaxation_time_1e10_W_per_m_K2_s": {"300 K": 3.6, "600 K": 9.0, "900 K": 14}, "doping_at_that_power_factor_per_cm3": {"300 K": 2e+19, "600 K": 7e+19, "900 K": 1e+20}, "seebeck_coefficient_at_that_power_factor_microvolt_per_K": {"300 K": 154, "600 K": 154, "900 K": 164}, "gap_of_these_bands_eV": 2.69}, "ground_state": {"method": "r²SCAN+rVV10", "program": "dft", "energy_above_hull_meV_per_atom": 34, "magnetic_order": "none"}, "notes_on_the_results": {"notes": ["The bands are r²SCAN's, corrected by a fit to HSE06's own levels at 37 k-points. Near the edges the fit misses a point that is left out of it by about 2 meV, on average.", "The bands have a gap of 2.69 eV, against a gap of 2.38 eV in r²SCAN with spin–orbit coupling.", "The sums count the calculated bands' states within 1.2 eV of the band edges, with BoltzTraP2's limit on the Fermi function's argument (fd._FD_XMAX) set to 60. For the second set, our script finds the mean squared velocity at each energy in bins of 0.005 meV, on up to eight randomly shifted k-meshes.", "BoltzTraP2 interpolated the bands from 1,378 k-points that symmetry leaves distinct, and misses further points near the edges by about 1 meV. The crystal's lattice planes lie up to 16.1 Å apart, so each k-point near a band edge was put on a line of 16 across the zone, at right angles to those planes. As a check, the sums were repeated with lines of half as many, and with a Fourier series that is smoother from one line to the next, each time with other random shifts. That changes the given tables of Seebeck coefficients and conductivities by 5% or less, with a coefficient's size taken as at least 86 μV/K and at most 500. Any that it changes by over 5%, or doesn't give, is null, as is an axis's coefficient wherever its conductivity is. So is any mass or power factor that rests on one, or itself changes by over 10%, or whose best doping isn't settled. The values along an axis are null wherever it conducts under 2% as well as the best, since the fit's errors of a few meV can exceed the bands' own dispersion along it.", "The values without an axis are for grains of all orientations side by side. It can conduct under 5% as well along c as it does at best, so the coefficient there is of little use."]}, "run_times": {"this_property": ["r²SCAN single point, 2 runs (9 atoms): 9 s (72 k-points) and 11 s (225 k-points) on 4 vCPUs (Intel Xeon Platinum 8488C).", "r²SCAN single point with band energies, 2 runs (9 atoms, 72 k-points): 5 s (bands at 9 k-points) and 6 s (bands at 56 k-points) on 4 vCPUs (AMD EPYC 9R45).", "r²SCAN+SOC single point with band energies, 4 runs (9 atoms, 72 k-points): from 6 s (bands at 27 k-points) to 15 s (bands at 148 k-points) on 16 vCPUs (AMD EPYC), summing to 41 s.", "r²SCAN+SOC single point with band energies (9 atoms, 72 k-points, bands at 4 k-points): 14 s on 4 vCPUs (Intel Xeon).", "Gaussian-process model of a hybrid's correction to the bands, 3 runs: 1 s each on 4 vCPUs, summing to 3 s.", "HSE06+SOC single point with band energies, 2 runs (9 atoms, 36 k-points, light settings): 63 s (bands at 12 k-points) and 84 s (bands at 18 k-points) on 16 vCPUs (AMD EPYC).", "r²SCAN+SOC single point with band energies, 7 runs (9 atoms, 72 k-points, bands at 164 k-points): 19 to 53 s each on 16 vCPUs (Intel Xeon), summing to 4.0 min.", "BoltzTraP2, band interpolation and Boltzmann transport, 3 runs (9 atoms, 11 bands): from 29 s (698 irreducible k-points) to 77 s (1,378 irreducible k-points) on 4 vCPUs (AMD EPYC), summing to 2.8 min.", "Together these used 2.1 vCPU-hours."]}}